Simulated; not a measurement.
{"formula": "C14H22N8O12", "space_group": "P-1", "property": "electric field gradients and quadrupole couplings", "method": {"name": "r²SCAN+rVV10", "program": "dft", "known_error": "In our tests on 74 crystals, 83 quadrupole couplings of various elements lay typically 10% from the measured ones, and within 25% four times in five, though small ones can be far off."}, "notes": ["The gradients are for atoms at rest. Vzz is the tensor's principal value of largest size. A coupling is the size of eQVzz/h, for the isotope's tabulated quadrupole moment Q (Stone, IAEA, INDC(NDS)-0833, 2021). A site's number counts its element's sites in the structure's order.", "Our tests had no ²H, and no ¹⁴N in a molecule. Where water or a CH₃, NH₃ or NH₄ group turns, a measured coupling is an average, and can be far smaller.", "The remaining notes are on the crystal's structure and ground state.", "In a crystal of molecules, the gap in r²SCAN+rVV10 was typically 35 to 45% narrower than by G₀W₀ in our tests."], "caution": "Some of these results are doubtful; see the notes after them.", "values": {"sites": {"C1": {"Vzz_1e21_V_per_m2": 3.0, "asymmetry": 0.28}, "C2": {"Vzz_1e21_V_per_m2": -2.77, "asymmetry": 0.8}, "C3": {"Vzz_1e21_V_per_m2": 3.96, "asymmetry": 0.42}, "C4": {"Vzz_1e21_V_per_m2": 3.42, "asymmetry": 0.55}, "C5": {"Vzz_1e21_V_per_m2": 4.36, "asymmetry": 0.07}, "C6": {"Vzz_1e21_V_per_m2": 3.32, "asymmetry": 0.22}, "C7": {"Vzz_1e21_V_per_m2": -3.73, "asymmetry": 0.79}, "H1": {"Vzz_1e21_V_per_m2": 2.66, "asymmetry": 0.11, "isotope": "2H", "quadrupole_coupling_size_MHz": 0.184, "highest_NQR_line_MHz": 0.143}, "H2": {"Vzz_1e21_V_per_m2": 2.69, "asymmetry": 0.1, "isotope": "2H", "quadrupole_coupling_size_MHz": 0.186, "highest_NQR_line_MHz": 0.144}, "H3": {"Vzz_1e21_V_per_m2": 2.61, "asymmetry": 0.11, "isotope": "2H", "quadrupole_coupling_size_MHz": 0.18, "highest_NQR_line_MHz": 0.14}, "H4": {"Vzz_1e21_V_per_m2": 2.81, "asymmetry": 0.03, "isotope": "2H", "quadrupole_coupling_size_MHz": 0.194, "highest_NQR_line_MHz": 0.147}, "H5": {"Vzz_1e21_V_per_m2": 2.57, "asymmetry": 0.1, "isotope": "2H", "quadrupole_coupling_size_MHz": 0.178, "highest_NQR_line_MHz": 0.138}, "H6": {"Vzz_1e21_V_per_m2": 1.96, "asymmetry": 0.23, "isotope": "2H", "quadrupole_coupling_size_MHz": 0.135, "highest_NQR_line_MHz": 0.109}, "H7": {"Vzz_1e21_V_per_m2": 2.57, "asymmetry": 0.07, "isotope": "2H", "quadrupole_coupling_size_MHz": 0.177, "highest_NQR_line_MHz": 0.136}, "H8": {"Vzz_1e21_V_per_m2": 2.15, "asymmetry": 0.04, "isotope": "2H", "quadrupole_coupling_size_MHz": 0.149, "highest_NQR_line_MHz": 0.113}, "H9": {"Vzz_1e21_V_per_m2": 2.72, "asymmetry": 0.05, "isotope": "2H", "quadrupole_coupling_size_MHz": 0.188, "highest_NQR_line_MHz": 0.143}, "H10": {"Vzz_1e21_V_per_m2": 2.76, "asymmetry": 0.04, "isotope": "2H", "quadrupole_coupling_size_MHz": 0.191, "highest_NQR_line_MHz": 0.145}, "H11": {"Vzz_1e21_V_per_m2": 2.71, "asymmetry": 0.08, "isotope": "2H", "quadrupole_coupling_size_MHz": 0.187, "highest_NQR_line_MHz": 0.144}, "O1": {"Vzz_1e21_V_per_m2": 21.9, "asymmetry": 0.62, "isotope": "17O", "quadrupole_coupling_size_MHz": 13.6, "highest_NQR_line_MHz": 3.82}, "O2": {"Vzz_1e21_V_per_m2": 21.3, "asymmetry": 0.92, "isotope": "17O", "quadrupole_coupling_size_MHz": 13.2, "highest_NQR_line_MHz": 3.53}, "O3": {"Vzz_1e21_V_per_m2": 20.9, "asymmetry": 0.97, "isotope": "17O", "quadrupole_coupling_size_MHz": 13.0, "highest_NQR_line_MHz": 3.45}, "O4": {"Vzz_1e21_V_per_m2": 21.1, "asymmetry": 0.93, "isotope": "17O", "quadrupole_coupling_size_MHz": 13.0, "highest_NQR_line_MHz": 3.49}, "O5": {"Vzz_1e21_V_per_m2": 22.1, "asymmetry": 0.58, "isotope": "17O", "quadrupole_coupling_size_MHz": 13.7, "highest_NQR_line_MHz": 3.88}, "O6": {"Vzz_1e21_V_per_m2": 21.1, "asymmetry": 0.96, "isotope": "17O", "quadrupole_coupling_size_MHz": 13.0, "highest_NQR_line_MHz": 3.48}, "N1": {"Vzz_1e21_V_per_m2": 2.88, "asymmetry": 0.93, "Vzz_axis": "at 87° to the line to its nearest atom, an H", "isotope": "14N", "quadrupole_coupling_size_MHz": 1.42, "highest_NQR_line_MHz": 1.4}, "N2": {"Vzz_1e21_V_per_m2": 2.31, "asymmetry": 0.5, "Vzz_axis": "at 84° to the line to its nearest atom, an H", "isotope": "14N", "quadrupole_coupling_size_MHz": 1.14, "highest_NQR_line_MHz": 0.999}, "N3": {"Vzz_1e21_V_per_m2": 0.58, "asymmetry": 0.14, "Vzz_axis": "towards a neighbouring O", "isotope": "14N", "quadrupole_coupling_size_MHz": 0.285, "highest_NQR_line_MHz": 0.224}, "N4": {"Vzz_1e21_V_per_m2": 0.38, "asymmetry": 0.12, "Vzz_axis": "towards a neighbouring O", "isotope": "14N", "quadrupole_coupling_size_MHz": 0.188, "highest_NQR_line_MHz": 0.147}}}, "structure": {"cell": {"a": 6.713, "b": 7.292, "c": 10.837, "alpha": 96.95, "beta": 103.76, "gamma": 108.95}, "sites": [["C", "2i", 0.0275, 0.2104, 0.3407], ["C", "2i", 0.0315, 0.3648, 0.2772], ["C", "2i", 0.0381, 0.1085, 0.0324], ["C", "2i", 0.0968, 0.6547, 0.8599], ["C", "2i", 0.1464, 0.2543, 0.4715], ["C", "2i", 0.263, 0.4503, 0.5382], ["C", "2i", 0.2637, 0.5986, 0.4705], ["H", "2i", 0.0014, 0.5413, 0.9021], ["H", "2i", 0.0663, 0.9427, 0.7104], ["H", "2i", 0.1003, 0.2047, 0.9698], ["H", "2i", 0.1502, 0.1364, 0.5228], ["H", "2i", 0.1657, 0.1446, 0.1248], ["H", "2i", 0.1701, 0.6709, 0.295], ["H", "2i", 0.2507, 0.6326, 0.8613], ["H", "2i", 0.2506, 0.9673, 0.9101], ["H", "2i", 0.2596, 0.8523, 0.0313], ["H", "2i", 0.3533, 0.4878, 0.6406], ["H", "2i", 0.3506, 0.7553, 0.5124], ["O", "2i", 0.2281, 0.8681, 0.2286], ["O", "2i", 0.2349, 0.2923, 0.7979], ["O", "2i", 0.4144, 0.5299, 0.1316], ["O", "2i", 0.4532, 0.0618, 0.6297], ["O", "2i", 0.4603, 0.1829, 0.9173], ["O", "2i", 0.4974, 0.143, 0.2469], ["N", "2i", 0.1544, 0.851, 0.944], ["N", "2i", 0.1527, 0.5522, 0.3436], ["N", "2i", 0.427, 0.318, 0.8601], ["N", "2i", 0.4277, 0.985, 0.2829]], "relaxed_in": "r²SCAN+rVV10", "starting_structure": "a measured one from the Crystallography Open Database"}, "ground_state": {"method": "r²SCAN+rVV10", "program": "dft", "energy_above_hull_meV_per_atom": 452, "magnetic_order": "none"}, "notes_on_the_results": {"notes": ["By Löwdin's projections, N1's p orbital along the axis of Vzz holds 1.21 electrons, and the two across it 1.37 each on average; N2's p orbital along the axis of Vzz holds 1.19 electrons, and the two across it 1.36 each on average; N3's p orbital along the axis of Vzz holds 0.98 electrons, and the two across it 1.07 each on average. These counts move charge from anions to cations, so they compare only between sites with like neighbours, and to about 0.03 electron. In our tests an imbalance of under 0.2 electron followed the gradient poorly.", "Where the asymmetry is near 1, Vzz's sign and axis say little.", "The remaining notes are on the crystal's structure and ground state.", "Its volume ends 6% smaller than in the measured structure from which it began. The calculation leaves out thermal and zero-point expansion."]}, "run_times": {"this_property": ["r²SCAN+rVV10 single point with electric field gradients (56 atoms, 90 k-points): 22 s on 16 vCPUs (AMD EPYC).", "r²SCAN+rVV10 single point (56 atoms, 90 k-points): 37 s on 16 vCPUs (AMD EPYC).", "Together these used 16 vCPU-minutes."]}}